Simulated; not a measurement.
{"formula": "C12H15N3S", "space_group": "P-1", "property": "orbital make-up of the electronic states", "method": {"name": "r²SCAN+rVV10, with Löwdin's projections of the states", "program": "our DFT code", "known_error": "In our tests on 61 crystals, our DFT code and VASP agreed within 0.05 eV on a centre and 1 point on a share nine times in ten, but another choice of orbitals often changes a share by 10 to 60% of itself, and typically moves a centre by 0.1 eV, or by 0.3 for an early metal's d and 0.7 for a metal's p."}, "notes": ["Our DFT code projects the states on free atoms' orbitals, made orthogonal by Löwdin's method, and our own script averages over energy, so counts and shares are approximate.", "A shell's centre is the mean energy of the middle 80% of its filled states, over all its element's atoms, and its marks are the means around their 10% and 90% points. Its count includes its share of the bonds, so a formally empty shell has one too.", "Energies are from the valence-band top, and states are counted down to −12 eV. A shell may have gaps between its marks, so its centre is a mean and needn't be a level. Weight in a distant band can pull a mark far out, and the centre too.", "The shares of the highest filled and the lowest empty state are means over any states that are degenerate with them. Those within 0.3 eV can differ, since a flatter band nearby can outweigh that state.", "The rest of the states lies in shells that aren't named, such as most elements' outer s, or in no orbital, as between the atoms.", "The remaining notes are on the crystal's structure and ground state.", "In a crystal of molecules, the gap in r²SCAN+rVV10 was typically 35 to 45% narrower than by G₀W₀ in our tests."], "caution": "Some of these results are doubtful; see the notes after them.", "structure": {"cell": {"a": 7.176, "b": 7.394, "c": 11.423, "alpha": 93.29, "beta": 105.34, "gamma": 102.77}, "sites": [["C", "2i", 0.0155, 0.272, 0.4683], ["C", "2i", 0.0639, 0.2215, 0.5858], ["C", "2i", 0.0829, 0.8254, 0.3547], ["C", "2i", 0.1312, 0.2527, 0.0164], ["C", "2i", 0.1802, 0.7253, 0.5897], ["C", "2i", 0.1824, 0.225, 0.1526], ["C", "2i", 0.2353, 0.4525, 0.0136], ["C", "2i", 0.2405, 0.4223, 0.2226], ["C", "2i", 0.279, 0.8238, 0.4134], ["C", "2i", 0.3106, 0.7835, 0.8127], ["C", "2i", 0.3278, 0.7736, 0.5311], ["C", "2i", 0.3285, 0.5524, 0.141], ["H", "2i", 0.0297, 0.7668, 0.0231], ["H", "2i", 0.0436, 0.8642, 0.2629], ["H", "2i", 0.0574, 0.1348, 0.175], ["H", "2i", 0.1281, 0.3084, 0.4208], ["H", "2i", 0.1087, 0.4622, 0.2347], ["H", "2i", 0.1691, 0.5311, 0.7174], ["H", "2i", 0.1782, 0.1559, 0.9608], ["H", "2i", 0.215, 0.2137, 0.6305], ["H", "2i", 0.3, 0.6911, 0.1501], ["H", "2i", 0.3069, 0.1586, 0.1755], ["H", "2i", 0.3448, 0.4342, 0.3133], ["H", "2i", 0.3941, 0.8624, 0.3676], ["H", "2i", 0.3973, 0.791, 0.9979], ["H", "2i", 0.4801, 0.773, 0.5783], ["H", "2i", 0.491, 0.5746, 0.1626], ["N", "2i", 0.2267, 0.6665, 0.7083], ["N", "2i", 0.2351, 0.5182, 0.9122], ["N", "2i", 0.3257, 0.7042, 0.9176], ["S", "2i", 0.3935, 0.0162, 0.8165]], "relaxed_in": "r²SCAN+rVV10", "starting_structure": "a measured one from the Crystallography Open Database"}, "values": {"filled_shells": {"C 2p": {"electrons_per_atom": 2.8, "centre_eV": -4.97, "lower_mark_eV": -9.2, "upper_mark_eV": -1.6}, "H 1s": {"electrons_per_atom": 0.7, "centre_eV": -5.75, "lower_mark_eV": -9.8, "upper_mark_eV": -2.8}, "N 2p": {"electrons_per_atom": 3.5, "centre_eV": -5.63, "lower_mark_eV": -10.2, "upper_mark_eV": -0.9}, "S 3p": {"electrons_per_atom": 4.4, "centre_eV": -1.27, "lower_mark_eV": -4.9, "upper_mark_eV": -0.1}}, "shares_within_0.3_eV_of_the_valence_band_top_percent": {"S 3p": 70, "N 2p": 16, "C 2p": 11, "H 1s": 2, "the rest": 2}, "shares_within_0.3_eV_of_the_conduction_band_bottom_percent": {"C 2p": 52, "N 2p": 20, "H 1s": 15, "S 3p": 6, "the rest": 7}, "shares_of_the_highest_filled_state_percent": {"S 3p": 74, "N 2p": 13, "C 2p": 11, "H 1s": 1, "the rest": 2}, "shares_of_the_lowest_empty_state_percent": {"C 2p": 49, "N 2p": 21, "H 1s": 17, "S 3p": 5, "the rest": 8}}, "ground_state": {"method": "r²SCAN+rVV10", "program": "our DFT code", "energy_above_hull_meV_per_atom": 185, "magnetic_order": "none"}, "notes_on_the_results": {"notes": ["What a shell has below the lowest energy that is counted, as in the 2s bands of N, O and F, is left out, so its count can be short. That limit may run through a band here, so the marks and centres of N 2p may depend on it."]}, "run_times": {"this_property": ["Our DFT code, r²SCAN+rVV10 single point with density of states (62 atoms, 48 k-points, 360-point k-mesh for the density of states): 2.2 min on 16 vCPUs (Intel Xeon)."]}}